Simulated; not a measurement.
{"formula": "SrPdIn5", "space_group": "P4/mmm", "property": "optical response and colour of a metal", "method": {"name": "r²SCAN", "program": "dft", "known_error": "In our tests on 21 metals, its reflectance near 633 nm missed the measured one by 4 percentage points in the median, but by 19 to 28 in copper, TiN and AuAl₂, and in an earlier test by 38 in VN."}, "notes": ["The spectrum is that of independent particles, without local fields or spin–orbit coupling. The free electrons' damping isn't calculated, but taken as 0.1 eV. The transitions between bands are smeared by 0.1 eV, and their lifetimes, which would smooth peaks and dips, are left out.", "A reflectance is a flat surface's at normal incidence, and the colour is that of its mirror reflection in daylight. They and ε are means over polarisations. The film is free-standing and has that mean ε, and the sunlight is AM1.5G. The sphere is far smaller than the wavelength, and a value for a range is a mean over photon energy.", "The lowest plasmon is taken as the first energy at which ε₁ rises through zero with an ε₂ under 2, or under 5 if that zero is sharp. The strongest peak of energy loss can lie far higher. Over 8 eV ε₁ often grazes zero, so the plasmon can be many eV wide, and another zero could have counted. Its energy hasn't been tested against measurement."], "structure": {"cell": {"a": 4.773, "c": 7.674}, "sites": [["Sr", "1a", 0, 0, 0], ["Pd", "1b", 0, 0, 0.5], ["In", "1c", 0.5, 0.5, 0], ["In", "4i", 0, 0.5, 0.3045]], "relaxed_in": "r²SCAN", "starting_structure": "a calculated one from the Alexandria database"}, "values": {"unscreened_plasma_energy_of_free_electrons_eV": 5.54, "least_unscreened_plasma_energy_over_polarisations_eV": 4.92, "polarisation_of_plasmon_and_onset": "across c", "lowest_plasmon_eV": 11.42, "interband_onset_eV": null, "reflectance_percent": {"450 nm": 71, "550 nm": 72, "633 nm": 75, "650 nm": 75}, "permittivity_at_633_nm": {"ε1": -20, "ε2": 20}, "interband_ε2": {"0.5 eV": 68, "0.75 eV": 56, "1 eV": 52, "1.25 eV": 44, "1.5 eV": 36, "2 eV": 19, "3 eV": 7.4, "5 eV": 4.3}, "plasmonic_quality_−ε1/ε2_at_633_nm": 0.97, "colour_CIELAB": {"L*": 88, "a*": 2, "b*": 2, "C*": 3}, "sunlight_absorbed_by_an_opaque_piece_percent": 27, "daylight_through_a_10_nm_film_percent": 22, "width_of_hyperbolic_range_eV": 0.0, "absorption_of_a_small_sphere_in_water_um2_per_um3": {"400 to 700 nm": 14, "700 to 1350 nm": 3.1}, "mean_interband_ε2_from_800_to_2500_nm": 50}, "ground_state": {"method": "r²SCAN", "program": "dft", "energy_above_hull_meV_per_atom": 43, "magnetic_order": "none"}, "notes_on_the_results": {"notes": ["The free electrons' plasma energy is 5.54 eV (5.8 across c and 4.9 along c). The plasmon is given for light polarised across c, where the crystal conducts best. With the transitions between bands, the lowest plasmon lies at 11.42 eV, where that polarisation's ε₁ rises through zero and ε₂, with the free electrons' part, is 0.41.", "For light polarised across c, the ε₂ of the transitions between bands is already over 1 at 0.3 eV, the lowest energy that is looked at, so no onset is given. A clear window, in which it stays under 1 just above the plasmon, is looked for only where the plasmon lies under 5 eV.", "At 633 nm, depending on the polarisation, it reflects 76% across c and 74% along c, a contrast of 3 points by the unrounded values.", "The absorption of a small sphere of it in water has no strong, clear peak between 0.5 and 5 eV, but rises to 122 μm² per μm³ by 5 eV. The sphere's plasmon needs ε₁ near −3.5 and a small ε₂."]}, "run_times": {"this_property": ["r²SCAN single point with independent-particle optics (7 atoms, 384 k-points, 192-point k-mesh for the optics, 108 bands, k·p interpolation between the k-points): 73 s on 4 vCPUs (AMD EPYC)."]}}